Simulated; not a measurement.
{"formula": "Co3Sn2S2", "space_group": "R-3m", "property": "optical response and colour of a metal", "method": {"name": "r²SCAN", "program": "dft", "known_error": "In our tests on 21 metals, its reflectance near 633 nm missed the measured one by 4 percentage points in the median, but by 19 to 28 in copper, TiN and AuAl₂, and in an earlier test by 38 in VN."}, "notes": ["The spectrum is that of independent particles, without local fields or spin–orbit coupling. The free electrons' damping isn't calculated, but taken as 0.1 eV. The transitions between bands are smeared by 0.1 eV, and their lifetimes, which would smooth peaks and dips, are left out.", "A reflectance is a flat surface's at normal incidence, and the colour is that of its mirror reflection in daylight. They and ε are means over polarisations. The film is free-standing and has that mean ε, and the sunlight is AM1.5G. The sphere is far smaller than the wavelength, and a value for a range is a mean over photon energy. The dip is the lowest clear local minimum from 390 to 750 nm, and its place is only rough.", "These are the figures of the magnetic order that is given, and can change much with that order. The plasma energy and colour can be far off if the moments are false.", "The remaining notes are on the crystal's structure and ground state.", "r²SCAN can give a metal moments that are too large, or that the real one lacks, and can choose the wrong order.", "r²SCAN puts the magnetic metals Cr, Fe and Co too low in energy beside many of their compounds, so this crystal's energy above the hull may be too high."], "caution": "Some of these results are doubtful; see the notes after them.", "values": {"unscreened_plasma_energy_of_free_electrons_eV": null, "polarisation_of_plasmon_and_onset": "none, as they are those of the mean ε", "lowest_plasmon_eV": null, "interband_onset_eV": null, "reflectance_percent": {"450 nm": 43, "550 nm": 42, "633 nm": 43, "650 nm": 43}, "permittivity_at_633_nm": {"ε1": 9.9, "ε2": 15}, "dip_in_reflectance": {"wavelength_nm": 670, "reflectance_percent": 42}, "interband_ε2": {"0.5 eV": 27, "0.75 eV": 11, "1 eV": 14, "1.25 eV": 22, "1.5 eV": 23, "2 eV": 15, "3 eV": 14, "5 eV": 9.8}, "colour_CIELAB": {"L*": 71, "a*": 1, "b*": 0, "C*": 1}, "sunlight_absorbed_by_an_opaque_piece_percent": 54, "daylight_through_a_10_nm_film_percent": 30, "width_of_hyperbolic_range_eV": 0.0, "absorption_of_a_small_sphere_in_water_um2_per_um3": {"400 to 700 nm": 10, "700 to 1350 nm": 4.3}, "mean_interband_ε2_from_800_to_2500_nm": 17}, "structure": {"cell": {"a": 5.362, "c": 13.011}, "sites": [["Co", "9d", 0.5, 0, 0.5], ["Sn", "3a", 0, 0, 0], ["Sn", "3b", 0, 0, 0.5], ["S", "6c", 0, 0, 0.2804]], "relaxed_in": "r²SCAN", "starting_structure": "a measured one from the Crystallography Open Database"}, "ground_state": {"method": "r²SCAN", "program": "dft", "energy_above_hull_meV_per_atom": 20, "magnetic_order": "ferromagnetic", "kind_of_order_is_decided_in_this_method": false}, "notes_on_the_results": {"notes": ["In this method it is a semimetal, whose few free carriers depend on how the Fermi level is smeared. Their plasma energy comes out about 1.3 eV, which is too rough to count as a value, and the plasmon gets none either.", "Up to 8 eV, the mean ε₂ of the transitions between bands has local peaks of 23 at 1.4 eV and 17 at 3.4 eV. It is already over 1 at 0.3 eV, the lowest energy that is looked at, so no onset is given.", "At 633 nm, depending on the polarisation, it reflects 47% across c and 37% along c, a contrast of 9 points by the unrounded values.", "The absorption of a small sphere of it in water has no strong, clear peak between 0.5 and 5 eV, but rises to 53 μm² per μm³ by 5 eV. The sphere's plasmon needs ε₁ near −3.5 and a small ε₂.", "From 3.59 eV to 4.62 eV, ε₁ is negative for one polarisation and positive for another, and that is the widest of several such stretches. But to count as hyperbolic it has to be larger in size than ε₂ in both, and no such range is 0.05 eV wide. Within that stretch it comes nearest at 3.96 eV, where ε is −3.5 + 12i across c and 9.2 + 17i along c.", "The remaining notes are on the crystal's structure and ground state.", "The magnetic order is undecided, since the lowest states are too close to rank with confidence."]}, "run_times": {"this_property": ["r²SCAN single point with independent-particle optics (7 atoms, 1,024 k-points, 49 empty bands, spin-polarised): 29 min on 16 vCPUs (AMD EPYC)."]}}